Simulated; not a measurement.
{"formula": "Bi1.5Sb0.5MgO6", "space_group": "P4_2/mnm", "property": "random alloy", "of": {"alloy": "(Bi1-xSbx)2MgO6", "x": 0.25}, "method": {"name": "r²SCAN on a special quasirandom cell of 126 atoms, at 0 K and without the entropy of mixing; the gap is HSE06's without spin–orbit coupling, self-consistent on one k-point, plus what a dense mesh adds in the end members, and with degenerate band edges averaged", "program": "The DFT code, and icet 4.0 for the arrangement", "known_error": "In our tests on 56 compounds of Tl, Pb or Bi, HSE06 without spin–orbit coupling missed the measured gap by 0.5 eV on average, and was usually too wide; in 15 alloys, mostly of tetrahedral semiconductors, its bowing was 0.2 eV off on average."}, "notes": ["In our tests two codes' mixing energies differed by up to 1.3 meV per atom, which here would be 0.03 eV in the interaction parameter.", "The distances are means over each shared site's 6 nearest atoms."], "caution": "Some of these results are doubtful; see the notes after them.", "structure": {"cell": {"a": 4.8, "c": 9.634}, "sites": [[{"Bi": 0.75, "Sb": 0.25}, "4e", 0, 0, 0.3328], ["Mg", "2a", 0, 0, 0], ["O", "4f", 0.3053, 0.3053, 0], ["O", "8j", 0.306, 0.306, 0.3328]], "relaxed_in": "r²SCAN", "starting_structure": "one between the relaxed Bi2MgO6 and MgSb2O6, both begun in the structure of Bi2MgO6, which is a calculated one from the Materials Project"}, "values": {"band_gap_eV": 1.34, "band_gap_with_spin_orbit_eV": null, "gap_type": "direct", "valence_top_at": "Γ", "conduction_bottom_at": "Γ", "bowing_at_this_x_eV": 1.25, "end_members_gaps_in_this_structure_eV": {"Bi2MgO6": 1.04, "MgSb2O6": 3.2}, "mixing_energy_meV_per_atom": 5.2, "interaction_parameter_eV_per_shared_site": 0.125, "formation_energy_eV_per_atom": -1.524, "density_g_per_cm3": 7.4, "volume_Å3_per_atom": 12.33, "volume_above_vegards_law_percent": 0.0, "mean_nearest_neighbour_distances_Å": {"Bi–O": 2.1, "Sb–O": 2.0}}, "ground_state": {"method": "r²SCAN", "program": "dft", "energy_above_hull_meV_per_atom": 18}, "notes_on_the_results": {"notes": ["The gap with spin–orbit coupling has no value, since the coupling may have inverted r²SCAN's bands, whose gap is 0.38 eV without it. Taken as it stands, the coupling's change of 0.04 eV would give 1.38 eV.", "Among measured and predicted phases the hull is of BiO2 (C2/c), Mg4Sb2O9 (P-3c1) and solid O2 (C2/m), and lies 13 meV per atom below the end members in this structure, from which the mixing energy is taken.", "The structure is the supercell's average, in Bi2MgO6's symmetry, and the atoms lie up to 0.14 Å from its sites. A learned potential took the relaxation's first steps, and DFT finished it.", "The formation energy is relative to rhombohedral Bi, rhombohedral Sb, hcp Mg and O₂ molecules."]}, "run_times": {"this_property": ["r²SCAN single point, 5 runs (18 atoms): from 6 s (75 k-points, light settings) to 14 s (75 k-points, spin-polarised) on 4 vCPUs (AMD EPYC), summing to 50 s.", "r²SCAN relaxation (18 atoms, 192 k-points, 5 steps): 8 s on 16 vCPUs (AMD EPYC).", "r²SCAN single point with band energies (18 atoms, 100 k-points, bands at 78 k-points): 8 s on 16 vCPUs (AMD EPYC).", "r²SCAN single point with band energies (18 atoms, 100 k-points, bands at 3 k-points): 10 s on 4 vCPUs (AMD EPYC).", "r²SCAN+SOC single point with band energies, 2 runs (18 atoms, 75 k-points): 11 s (with a search for the band edges over many further k-points) and 26 s (bands at 10 k-points) on 16 vCPUs.", "The learned potential PET-MAD, first guess at the structure, which DFT may not use (18 atoms): 14 s on 4 vCPUs (Intel Xeon).", "r²SCAN single point, 4 runs (18 atoms): from 13 s (75 k-points, spin-polarised) to 20 s (56 k-points) on 4 vCPUs (Intel Xeon), summing to 66 s.", "r²SCAN relaxation (18 atoms, 75 k-points, 6 steps): 14 s on 4 vCPUs (Intel Xeon).", "r²SCAN relaxation (126 atoms, 2×2×2 k-mesh, 5 steps): 2.4 min on 16 vCPUs (Intel Xeon).", "r²SCAN single point with band energies, 2 runs: 13 s (18 atoms, 75 k-points, bands at 58 k-points) and 40 s (126 atoms, 1 k-point, bands at 1 k-point) on 16 vCPUs (Intel Xeon).", "r²SCAN single point with band energies, 3 runs (18 atoms): from 7 s to 9 s (both of those: 7 k-points, bands at 1 k-point) on 4 vCPUs (Intel Xeon), summing to 25 s.", "The learned potential PET-MAD, relaxations of the shaken end members, with the choice of their supercell (126 atoms): 59 s on 4 vCPUs (AMD EPYC).", "HSE06 single point with band energies, 4 runs (18 atoms, bands at 1 k-point): from 12 s (7 k-points) to 26 s (64 k-points) on 16 vCPUs (Intel Xeon), summing to 75 s.", "icet and the learned potential PET-MAD, search for a special quasirandom structure, and its relaxation to start DFT from (126 atoms): 59 s on 4 vCPUs (AMD EPYC).", "r²SCAN+SOC single point with band energies, 2 runs (18 atoms, 7 k-points, bands at 1 k-point): 22 to 25 s each on 4 vCPUs (Intel Xeon).", "r²SCAN+SOC single point with band energies (126 atoms, 1 k-point, bands at 1 k-point): 1.9 min on 16 vCPUs (Intel Xeon).", "HSE06 single point with unfolded bands (126 atoms, 1 k-point, bands at 1 k-point): 29 min on 16 vCPUs (Intel Xeon).", "Together these used 10 vCPU-hours.", "Of these, the runs added for a random alloy's supercell (methods run: r²SCAN, a learned potential, HSE06, r²SCAN+SOC) used 10 vCPU-hours.", "A calculation may also rest on runs that weren't added for it.", "Its runs, timed or not, include those on its pure end members."]}}